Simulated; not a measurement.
{"material": "amorphous HfO₂", "defect": "Zn in place of Hf", "method": "These results are calculated by density functional theory, in the hybrid HSE06 unless a key names another functional. The film is modelled by 6 periodic cells, with no surface, which were chosen from 12 for a low energy and a wide gap. First the learned potential PET-MAD-S 1.6 quenched them from the melt at about 70 K/ps, with springs to keep hot anions from pairing. r²SCAN then aged each by keeping whichever of over 100 local disturbances lowered it, and r²SCAN+rVV10 relaxed it to zero stress. Plain r²SCAN then relaxed its atoms once more. Each site is a random Hf atom of a cell. The film only relaxes about the defect, and isn't melted or annealed with it, so an impurity that was there during growth may be bonded otherwise. Our plane-wave PAW DFT code relaxed each charge at fixed volume and spin, first in r²SCAN (500 eV) from distorted starts and from the neighbouring charges' structures, and then in HSE06 (450 eV) from the best of those, at Γ. Spin–orbit coupling and zero-point motion are left out. Charged cells have Kumagai and Oba's correction, and vertical levels that of Gake et al., both in our own code, with the film's dielectric constants from perturbation theory in r²SCAN, at Γ in one to three of its cells.", "known_error": "In our tests, mostly on vacancies, H and main-group guests in oxides and nitrides, a site's thermodynamic level in HSE06 moved by 0.05 eV in VASP at the same structures (root mean square), by 0.2 in a cell four times as large, and by 0.2 with 60% more starts, which moved a mean of six sites by 0.1. Most hardly moved, and a few by 1 eV or more. Those starts moved HSE06's vertical levels by 0.4 eV, and formation energies in both HSE06 and r²SCAN by 0.2, apart from two sites in Si₃N₄. Where we compared them, HSE06's gaps of such cells lay from about 1.5 eV under measured ones (SiO₂ and AlN) to about 1 over (Nb₂O₅), so whether a level near an edge is in a real film's gap isn't settled.", "check_against_measurements": "In HSE06, eleven vertical levels in amorphous oxides were 0.9 eV from measured absorption, photoemission and detrapping energies (root mean square), which misses our bar of 0.6, though an absorption also has the attraction that these leave out. The error in a change was 1.2 eV, against 2.1 for predicting none. HSE06's thermodynamic levels in two silicate glasses failed against redox potentials in melts: under 80% of pairs were in order, and changes were worse than predicting none. A melt compensates each charge and these cells don't, and the errors follow the defect's charge, by about 1 eV for each unit.", "definitions": "A level is the Fermi level at which two relaxed charges are equal in energy, whatever barrier lies between them. A vertical level keeps the atoms of its first charge, and has no attraction between electron and hole. Each method's edges are its own highest filled and lowest empty levels of the same cell with nothing added. They can be tail states, and they and the film's own traps can lie on the miscoordinated atoms that a fast quench leaves. U is the level at which a charge gains an electron less that at which it loses one. It is given only at sites where every carrier is on or beside the defect, and the spin on the Zn changes in both steps with no bond between anions made or broken, so its mean needn't be the difference of the mean levels. A carrier counts as spread if under about half of it lies in a sphere of 15 atoms' volume. So small a cell can't hold a shallow, hydrogen-like state. A state with no unpaired electron is spin-restricted. Each method has its own state of each charge, which is the lowest that it found, except that one with a spread carrier has to be 0.7 eV lower to count, and one with a carrier trapped elsewhere 0.5 eV. Charges that weren't tried can be lower, as the film itself can trap further carriers. A bond is any contact within 0.45 Å of the covalent radii's sum that no third atom bridges at over 80°. Formation energies have the Fermi level at the method's own valence edge, and exchange atoms with hcp Zn and hcp Hf. They leave out what the glass itself gained, where undoing the defect shows a gain. If the Zn held all the change, its formal valence would be the charge plus 4. An atom's spin or share is that in its Voronoi cell.", "charges_tried": ["0", "−1", "−2"], "site": "1 of 6", "place_angstrom": [10.09, 8.23, 8.78], "bonds_of_the_Hf_that_was_there_in_r2scan": "O at 1.99, O at 2.03, O at 2.05, O at 2.06, O at 2.12, O at 2.20 Å", "the_host_cells_atoms_by_number_of_bonds_in_r2scan": {"Hf": {"6": 14, "7": 14, "8": 8}, "O": {"2": 1, "3": 41, "4": 29, "5": 1}}, "structure_before_relaxing_made_from_the_r2scan_host": {"lattice_angstrom": [[10.566, 0.143, -0.157], [0.142, 10.863, -0.103], [-0.16, -0.101, 11.085]], "positions_angstrom": {"Hf1": [2.83, 9.88, 4.2], "Hf2": [1.1, 7.46, 5.82], "Hf3": [1.39, 3.92, 6.67], "Hf4": [3.85, 0.9, 6.82], "Hf5": [7.63, 8.93, 0.02], "Hf6": [0.51, 0.97, 2.54], "Hf7": [5.43, 5.91, 0.82], "Hf8": [6.88, 2.79, 9.57], "Hf9": [0.2, 3.37, 9.79], "Hf10": [7.76, 5.95, 9.0], "Hf11": [4.7, 8.28, 9.58], "Hf12": [6.27, 1.46, 5.02], "Hf13": [2.4, 4.17, 1.29], "Hf14": [4.3, 10.54, 1.34], "Hf15": [9.91, 8.02, 3.05], "Hf16": [9.15, 10.54, 5.29], "Hf17": [3.37, 2.3, 9.87], "Hf18": [4.66, 7.24, 6.59], "Hf19": [7.89, 0.35, 2.36], "Hf20": [9.37, 0.56, 10.02], "Hf21": [6.86, 10.21, 8.13], "Hf22": [8.76, 3.55, 6.16], "Hf23": [6.33, 8.5, 3.11], "Hf24": [0.06, 4.59, 3.46], "Hf25": [2.98, 2.38, 4.25], "Hf26": [1.3, 10.69, 7.79], "Hf27": [5.25, 2.62, 1.64], "Hf28": [8.43, 3.65, 1.19], "Hf29": [0.07, 6.25, 0.44], "Hf30": [7.87, 7.48, 5.91], "Hf31": [2.57, 5.91, 9.0], "Hf32": [5.49, 4.24, 6.86], "Hf33": [1.37, 9.25, 11.39], "Hf34": [6.95, 5.21, 3.91], "Hf35": [3.57, 5.76, 3.68], "O36": [3.37, 9.23, 10.92], "O37": [9.57, 8.49, 5.09], "O38": [4.22, 0.54, 4.81], "O39": [8.63, 4.25, 3.15], "O40": [2.27, 2.12, 6.36], "O41": [9.65, 5.28, 9.69], "O42": [1.65, 5.54, 2.61], "O43": [7.63, 1.1, 8.89], "O44": [7.4, 4.0, 7.93], "O45": [3.64, 5.94, 1.58], "O46": [0.39, 12.24, 8.94], "O47": [6.81, 3.52, 5.24], "O48": [5.11, 5.43, 5.17], "O49": [10.19, 3.73, 7.6], "O50": [8.99, 2.66, 10.37], "O51": [10.46, 3.65, 5.08], "O52": [4.62, 2.68, 5.79], "O53": [3.1, 7.26, 5.18], "O54": [4.35, 1.15, 11.2], "O55": [5.33, 8.9, 7.7], "O56": [0.48, 11.11, 0.58], "O57": [2.15, -0.59, 2.12], "O58": [1.9, 2.61, -0.04], "O59": [2.14, 3.74, 8.69], "O60": [1.23, 8.68, 4.12], "O61": [7.28, 10.46, 4.15], "O62": [7.04, 4.73, 10.56], "O63": [3.84, 1.41, 2.5], "O64": [6.16, 7.8, 1.01], "O65": [2.97, 0.69, 8.67], "O66": [1.38, 2.88, 2.81], "O67": [6.01, 9.84, 10.01], "O68": [10.43, 4.32, 0.96], "O69": [8.49, 10.78, 0.35], "O70": [8.93, 7.05, 7.67], "O71": [0.64, 8.7, 7.35], "O72": [0.51, 8.13, 1.46], "O73": [8.61, 9.6, 9.19], "O74": [5.5, 6.5, 3.01], "O75": [8.98, 7.48, 10.52], "O76": [10.68, 6.4, 4.44], "O77": [6.57, 1.85, 3.04], "O78": [4.28, 3.85, 0.23], "O79": [2.4, 4.37, 4.91], "O80": [1.57, 5.08, 10.73], "O81": [3.95, 5.31, 7.51], "O82": [3.97, 3.81, 2.96], "O83": [7.83, 7.12, 3.82], "O84": [8.25, 5.44, 5.61], "O85": [5.99, 8.08, 5.23], "O86": [9.84, 10.76, 3.3], "O87": [0.06, 11.17, 6.43], "O88": [6.11, -0.6, 1.78], "O89": [9.62, 6.34, 2.04], "O90": [6.39, 6.3, 7.3], "O91": [4.21, 6.37, 10.19], "O92": [3.28, 7.69, 8.19], "O93": [6.61, 7.43, 9.67], "O94": [6.91, 2.36, 0.45], "O95": [5.85, 0.65, 6.95], "O96": [9.22, 1.97, 2.02], "O97": [1.09, 7.4, 10.07], "O98": [8.2, 1.56, 5.74], "O99": [6.47, 4.42, 1.95], "O100": [8.0, 9.49, 6.66], "O101": [0.52, 9.84, 9.56], "O102": [8.29, 8.94, 2.13], "O103": [1.32, 5.94, 7.26], "O104": [1.69, 0.76, 4.18], "O105": [2.78, 10.13, 6.31], "O106": [4.37, 9.18, 3.05], "O107": [5.03, 2.86, 8.65], "Zn108": [10.09, 8.23, 8.78]}}, "gap_in_hse06_ev": 5.63, "gap_in_r2scan_ev": 4.49, "levels": [{"charges": "0/−1", "above_valence_edge_in_hse06_ev": 2.54, "below_conduction_edge_in_hse06_ev": 3.1, "above_valence_edge_in_r2scan_ev": 1.5, "notes_on_hse06": ["Here a carrier lies mainly on the film's atoms beyond the defect's first neighbours at charge 0 and −1, in a trap that the film has anyway or that the defect made."]}, {"charges": "−1/−2", "above_valence_edge_in_hse06_ev": 1.39, "below_conduction_edge_in_hse06_ev": 4.25, "above_valence_edge_in_r2scan_ev": 0.72, "notes_on_hse06": ["Here a carrier lies mainly on the film's atoms beyond the defect's first neighbours at charge −1, in a trap that the film has anyway or that the defect made."]}, {"charges": "0/−2", "above_valence_edge_in_hse06_ev": 1.96, "below_conduction_edge_in_hse06_ev": 3.67, "above_valence_edge_in_r2scan_ev": 1.11, "notes_on_hse06": ["Here a carrier lies mainly on the film's atoms beyond the defect's first neighbours at charge 0, in a trap that the film has anyway or that the defect made."]}], "states_in_hse06": [{"charge": "0", "unpaired_electrons": 0, "carriers": "some trapped elsewhere in the film", "lowest_of_the_charges_tried_at_fermi_levels": "below 1.96 eV", "formation_energy_in_r2scan_ev": 8.12, "bonds_of_the_added_Zn": "O at 1.94, O at 1.99, O at 2.09, O at 2.10, O at 2.10 Å", "new_bonds_between_anions": ["O45–O74 at 1.44 Å"], "trapped_pairs": [{"what": "two holes, in a new bond", "mainly_on": [{"atom": "O45", "from_the_added_atom_angstrom": 6.6, "bonds": "O at 1.44, Hf at 2.14, Hf at 2.18 Å"}, {"atom": "O74", "from_the_added_atom_angstrom": 7.6, "bonds": "O at 1.44, Hf at 2.10, Hf at 2.28, Hf at 2.39 Å"}]}], "unpaired_electrons_tried_in_either_method": [0, 2], "starts": {"HSE06": 4, "r²SCAN": 18}, "largest_force_ev_per_angstrom": 0.008, "relaxed_positions_of_atoms_that_moved_over_0.15_angstrom": {"Hf7": [5.7, 5.95, 0.39], "Hf13": [2.32, 4.0, 1.28], "Hf35": [3.46, 5.71, 3.86], "O42": [1.83, 5.53, 2.51], "O45": [4.34, 6.4, 2.03], "O64": [6.37, 7.65, 1.22], "O73": [8.55, 9.49, 9.29], "O74": [5.21, 6.63, 3.14], "O75": [8.73, 7.25, 10.61], "O83": [7.69, 7.07, 3.81], "O91": [3.94, 6.46, 10.39], "O93": [6.31, 7.11, 9.87]}}, {"charge": "−1", "unpaired_electrons": 1, "carriers": "some trapped elsewhere in the film", "formation_energy_in_r2scan_ev": 9.62, "correction_included_in_hse06_ev": 0.44, "bonds_of_the_added_Zn": "O at 1.94, O at 1.99, O at 2.09, O at 2.09, O at 2.11 Å", "atoms_with_most_spin": [{"atom": "O45", "spin": 0.52, "from_the_added_atom_angstrom": 6.2, "bonds": "Hf at 2.07, Hf at 2.09, Hf at 2.69 Å"}, {"atom": "O74", "spin": 0.43, "from_the_added_atom_angstrom": 7.4, "bonds": "Hf at 2.08, Hf at 2.18, Hf at 2.18 Å"}], "other_minima": [{"uncorrected_energy_over_this_in_hse06_ev": 0.53, "unpaired_electrons": 1, "carriers": "on or beside the defect"}, {"uncorrected_energy_over_this_in_hse06_ev": 0.85, "unpaired_electrons": 1, "carriers": "on or beside the defect"}], "unpaired_electrons_tried_in_either_method": [1], "starts": {"HSE06": 3, "r²SCAN": 10}, "largest_force_ev_per_angstrom": 0.015, "relaxed_positions_of_atoms_that_moved_over_0.15_angstrom": {"Hf7": [5.62, 5.95, 0.48], "O45": [4.0, 6.17, 1.75], "O64": [6.3, 7.69, 1.21], "O73": [8.54, 9.49, 9.29], "O74": [5.39, 6.57, 3.24], "O75": [8.73, 7.25, 10.63], "O91": [3.98, 6.41, 10.27], "O93": [6.34, 7.16, 9.9]}}, {"charge": "−2", "unpaired_electrons": 0, "lowest_of_the_charges_tried_at_fermi_levels": "above 1.96 eV", "formation_energy_in_r2scan_ev": 10.34, "correction_included_in_hse06_ev": 0.84, "bonds_of_the_added_Zn": "O at 1.94, O at 2.00, O at 2.09, O at 2.11, O at 2.12 Å", "unpaired_electrons_tried_in_either_method": [0], "starts": {"HSE06": 2, "r²SCAN": 9}, "largest_force_ev_per_angstrom": 0.021, "relaxed_positions_of_atoms_that_moved_over_0.15_angstrom": {"O75": [8.77, 7.29, 10.64], "Zn108": [10.14, 8.27, 8.64]}}]}